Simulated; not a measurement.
{"formula": "RhIrO4", "space_group": "Cmmm", "property": "electric field gradients and quadrupole couplings", "method": {"name": "r²SCAN", "program": "dft", "known_error": "These runs use the DFT code's usual PAW data, as the ground state did."}, "notes": ["The gradients are for atoms at rest. Vzz is the tensor's principal value of largest size. A coupling is the size of eQVzz/h, for the isotope's tabulated quadrupole moment Q (Stone, IAEA, INDC(NDS)-0833, 2021). A site's number counts its element's sites in the structure's order.", "Spin–orbit coupling is left out, which can move the gradients at and beside Ir. In our tests it moved some heavy elements' by next to nothing, and Bi's in Bi₂Se₃ by over half.", "The gradients are those of the magnetic state, whose order, uneven filling of the orbitals or slight distortion can give a site a gradient or an asymmetry that the structure's symmetry forbids. Where it makes a site's atoms differ, the largest is given. An NQR line leaves out the hyperfine field of that order, which would split it.", "The remaining notes are on the crystal's structure and ground state.", "Without a U, r²SCAN can turn an insulating oxide or halide with moments into a metal.", "r²SCAN can give a metal moments that are too large, or that the real one lacks, and can choose the wrong order."], "caution": "Some of these results are doubtful; see the notes after them.", "values": {"sites": {"Rh": {"Vzz_1e21_V_per_m2": -3.22, "asymmetry": 0.24}, "Ir": {"Vzz_1e21_V_per_m2": -20.4, "asymmetry": 0.79, "Vzz_axis": "along c", "isotope": "191Ir", "quadrupole_coupling_size_MHz": 403, "highest_NQR_line_MHz": 221}, "O1": {"Vzz_1e21_V_per_m2": -8.34, "asymmetry": 0.31, "isotope": "17O", "quadrupole_coupling_size_MHz": 5.16, "highest_NQR_line_MHz": 1.52}, "O2": {"Vzz_1e21_V_per_m2": -9.5, "asymmetry": 0.08, "isotope": "17O", "quadrupole_coupling_size_MHz": 5.88, "highest_NQR_line_MHz": 1.76}}}, "structure": {"cell": {"a": 6.321, "b": 6.378, "c": 3.128}, "sites": [["Rh", "2a", 0, 0, 0], ["Ir", "2c", 0.5, 0, 0.5], ["O", "4h", 0.1957, 0, 0.5], ["O", "4i", 0, 0.31, 0]], "relaxed_in": "r²SCAN", "starting_structure": "a calculated one from the Open Quantum Materials Database"}, "ground_state": {"method": "r²SCAN", "program": "dft", "energy_above_hull_meV_per_atom": 0, "magnetic_order": "antiferromagnetic"}, "notes_on_the_results": {"notes": ["By Löwdin's projections in the DFT code, Ir's d orbitals hold 6.91 electrons, and dxy + dx²−y² − (dxz + dyz)/2 − dz² is −0.11, with z along the axis of Vzz. These counts move charge from anions to cations, so they compare only between sites with like neighbours, and to about 0.03 electron. A positive imbalance makes Vzz more positive, but uneven p orbitals, which aren't counted, often outweigh it.", "The gradient at Ir is less sure than the known error says.", "At Rh, O1 and O2, a coarser mesh of k-points may change the gradient by up to a quarter, or by 0.04 × 10²¹ V/m² where it is small.", "The remaining notes are on the crystal's structure and ground state.", "Spin–orbit coupling takes the ground state's largest spin moment from 0.19 to 0.13 μB."]}, "run_times": {"this_property": ["r²SCAN single point with electric field gradients (12 atoms, 1,372 k-points, spin-polarised): 64 s on 16 vCPUs (Intel Xeon).", "r²SCAN single point with electric field gradients on a coarser k-mesh as a check (12 atoms, 720 k-points, spin-polarised): 2.9 min on 4 vCPUs (Intel Xeon).", "r²SCAN single point (12 atoms, 720 k-points, spin-polarised): 23 s on 16 vCPUs (AMD EPYC).", "Together these used 35 vCPU-minutes."]}}